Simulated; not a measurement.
{"formula": "LaNi4B", "space_group": "P6/mmm", "property": "phonon-limited electrical resistivity", "method": {"name": "Harmonic phonons and their coupling to the electrons by linear response in r²SCAN, without spin–orbit coupling, and then the Boltzmann equation, whose result our own script scales to the converged plasma energy", "program": "dft", "known_error": "In our tests it gave 0.35 to 1.6 times the measured resistivities of 37 compounds, and typically 0.85 times."}, "notes": ["The mesh of phonons stands for a supercell 14 Å wide. The electrons' smearing of 0.4 eV, with which the phonons were calculated, can hide a weak charge-density wave. For the sums over the Fermi surface, the phonons and their coupling were interpolated onto a much denser mesh.", "The resistivity that is given without an axis is the inverse of the conductivity's mean over directions, the mean free path is a mean too, and the plasma energy a root mean square.", "In our tests on 20 superconductors, λ in r²SCAN was typically 1.5 times the value inferred from experiment."], "structure": {"cell": {"a": 5.074, "c": 6.931}, "sites": [["La", "1a", 0, 0, 0], ["La", "1b", 0, 0, 0.5], ["Ni", "2c", "1/3", "2/3", 0], ["Ni", "6i", 0.5, 0, 0.2946], ["B", "2d", "1/3", "2/3", 0.5]], "relaxed_in": "r²SCAN", "starting_structure": "a calculated one from the Materials Project"}, "values": {"resistivity_300K_microohm_cm": 26, "resistivity_by_axis_300K_microohm_cm": {"a": 51, "c": 13}, "resistivity_rise_300K_percent_per_K": 0.38, "resistivity_77K_microohm_cm": 4.0, "resistivity_of_8nm_wire_along_best_of_three_axes_300K_microohm_cm": 19, "current_weighted_mean_free_path_300K_nm": 6.7, "drude_lifetime_300K_fs": 16, "electronic_thermal_conductivity_by_wiedemann_franz_300K_W_per_m_K": 28, "plasma_energy_eV": 3.4, "plasma_energy_by_axis_eV": {"a": 2.4, "c": 4.8}, "root_mean_square_fermi_speed_1e6_m_per_s": 0.37, "states_of_both_spins_at_fermi_level_per_eV_per_atom": 0.4, "electron_phonon_coupling_lambda": 0.26, "transport_electron_phonon_coupling": 0.26, "phonon_energy_below_which_half_of_the_transport_coupling_lies_meV": 16, "phonon_energy_below_which_half_of_the_resistivity_at_77K_lies_meV": 13}, "ground_state": {"method": "r²SCAN", "program": "dft", "energy_above_hull_meV_per_atom": 0, "magnetic_order": "none"}, "notes_on_the_results": {"notes": ["In μΩ cm, the resistivity is 1207 times the transport coupling, λ_tr, over the square of the plasma energy in eV, times 0.93 for how fully 300 K excites the phonons, and times 1.01 for the rest: the current favours the states that scatter least, and the bands change within kT of the Fermi level. The rise with temperature and the value at 77 K are by Ziman's formula, which at 77 K lay 10 to 80% above the full Boltzmann equation in our tests.", "The wire is a square one along c, the best of three directions at right angles, whose walls scatter every electron diffusely. Wires in other directions may differ: in our two tests on cubic metals, they gave up to 7% more in NiAl, and about twice as much in ReO₃.", "The mean free path isn't scaled to the converged plasma energy, and its convergence with the mesh for the Fermi surface wasn't checked. With an eighth of the points on the mesh for the Fermi surface, the resistivity comes out 1% higher, and changes by up to 2% along single directions, and the wire's differs by 8%. The full mesh's density of states is within 3% of the converged one. The phonons' own mesh wasn't refined. At q = (0.5, 0, 0) and q = (0.5, 0, 0.5) in the reciprocal axes of the cell that is given, where a distortion would double the primitive cell, the phonons are merely interpolated, so an instability there could be missed."]}, "run_times": {"this_property": ["r²SCAN single point, 2 runs (12 atoms): 12 s (100 k-points) and 22 s (700 k-points) on 4 vCPUs (AMD EPYC).", "r²SCAN relaxation (12 atoms, 384 k-points, 2 steps): 8 s on 16 vCPUs (AMD EPYC).", "r²SCAN DFPT electron–phonon coupling with its ground state, Boltzmann resistivity and Eliashberg equations (12 atoms, 144 k-points, 18-point q-mesh, 3,888-point fine k- and q-mesh): 3.4 h on 60 vCPUs (Intel Xeon).", "Together these used 203 vCPU-hours."]}}